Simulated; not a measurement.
{"title": "Cl* + H* → HCl(g), at two bonded surface atoms (Ge–Cl and Sn–H) on otherwise H-covered Ge(110)", "sort": "recombinative desorption", "process": "epitaxy on Ge from the vapour, or its doping, pretreatment or contamination", "equation": "Cl* + H* → HCl(g)", "surface": "H-covered Ge(110): unreconstructed. Each dangling bond bears H, except at the reacting site. The site is two bonded surface atoms (Ge and Sn), of which the first bears Cl and the second H. In the equation, * marks a group on the surface.", "series": [{"series": "recombinative desorption, as the site's atoms change (reaction: Cl* + H* → HCl(g); crystal: Ge; face: (110); cover of the other sites: H; site: two bonded surface atoms)", "what_changes": "the site's atoms", "here": "at two bonded surface atoms (Ge–Cl and Sn–H)"}, {"series": "recombinative desorption, as the reaction changes (crystal: Ge; face: (110); cover of the other sites: H; site: two bonded surface atoms; site's atoms: Ge and Sn)", "what_changes": "the reaction", "here": "Cl* + H* → HCl(g), at two bonded surface atoms (Ge–Cl and Sn–H)"}, {"series": "recombinative desorption, as the face changes (reaction: Cl* + H* → HCl(g); crystal: Ge; cover of the other sites: H; site's atoms: Ge and Sn)", "what_changes": "the face", "here": "(110), at two bonded surface atoms (Ge–Cl and Sn–H)"}, {"series": "recombinative desorption, as the site changes (reaction: Cl* + H* → HCl(g); crystal: Ge; face: (110); cover of the other sites: H; site's atoms: Ge and Sn)", "what_changes": "the site", "here": "at two bonded surface atoms (Ge–Cl and Sn–H)"}], "method": {"slab": "The slab has 5 atomic layers, and was built at the bulk's r²SCAN+rVV10 lattice constants. Its lowest layer is held, as is the underside's ending of H. The top's reconstruction and cover were chosen, and weren't tested against others. For this record DFT relaxed all but the 24 held atoms of the slab's 84 (SnGe₅₉H₂₃Cl), in a periodic cell of 12.00 by 11.31 Å at 90° (1.36 nm²) that is 25 Å high.", "dft": "Plane-wave PAW DFT in our DFT code, with a cutoff of 510 eV (around which the plane waves fade out), a 2×2 mesh of k-points shifted from Γ by 0.5 and 0.5 of a step, Gaussian smearing of 0.02 eV and a dipole correction. Each gas is one molecule in a box, at the same cutoff. Structures were converged on r²SCAN+rVV10's own forces, to 0.03 eV/Å unless a doubt says otherwise, by our optimiser, in which a learned potential only chooses the next point. Each energy is then a single point with a search for lower electronic states, magnetic ones included. The values in HSE06-D3(BJ), rev-vdW-DF2 and RPBE are such single points on r²SCAN+rVV10's structures, and not those methods' own minima or saddles. RPBE has no dispersion term, so can put a state that dispersion binds, as it does a large adsorbed molecule, far too high. The values on a finer k-mesh are single points on the same structures. VASP 6.6.1 repeated r²SCAN+rVV10's single points, with its own PAW datasets and a cutoff of 600 eV.", "search": "Paths were searched with the potential PET-MAD (PET-MAD-S 1.6, learned from r²SCAN without spin), with D3(BJ) added. From 3 choices of reacting atoms it relaxed 189 poses with the bonds half made, tried to climb from 3 of them to saddles, and drove the bonds from 20 other starts, and found 23 paths, repeats included. 2 of the lowest paths were then tried in DFT. The record gives one that runs downhill from the gas if there is one, and otherwise the lowest, preferring those without side reactions. Each saddle has a negative curvature in DFT, and was followed down on both sides. A lower path, or another reaction altogether, may exist.", "clusters": "A value “on a cluster” is the slab's in HSE06-D3(BJ), plus the named method's less HSE06-D3(BJ)'s on H13ClGe5Sn, which is cut from each structure around the reacting atoms, with H on its 10 cut bonds. A gas is its own cluster. Those runs are our DFT code's, all-electron and scalar-relativistic, with the functionals in x2c-TZVPPall with added diffuse functions, and with no counterpoise correction. CCSD(T) is on restricted Hartree–Fock orbitals, with a frozen core and frozen natural orbitals, in x2c-TZVPPall, and MP2 adds the step to x2c-QZVPPall with diffuse functions, without extrapolating. Whatever the cluster leaves out, such as most of a molecule's binding by dispersion, stays the hybrid's. As a test of the cut, the change from r²SCAN+rVV10 to HSE06-D3(BJ) in the barrier differs by 0.03 eV between cluster and slab, or 2% of that value.", "zero_point_terms": "They are harmonic, from the vibrations of 10 atoms at and around the reacting bonds, with all the others held. Each is for r²SCAN+rVV10's own states, and needn't suit a method whose value is between others.", "warnings": "The optimiser's points go through the program's interface for dynamics, which can warn of a trajectory's energy whenever the search jumps to an unrelated structure. A real change of electronic state at a given structure shows against its single point, and is then listed as a doubt."}, "known_errors": ["This sort of step missed our check against measurements. Against 6 measured barriers to the desorption of H₂ from Si, Ge and diamond, and of HCl and HBr from Ge, with zero-point terms added and the lowest of our mechanisms for each, r²SCAN+rVV10 was off by 0.33 eV on average (15% of their mean size), and too high in 4. On the same structures the error was 0.34 eV (15%) in HSE06-D3(BJ), 0.43 eV (19%) in rev-vdW-DF2, 0.49 eV (21%) in RPBE. Of 8 differences over 0.3 eV between those cases, r²SCAN+rVV10 had the right sign in 8, and was off by 0.63 eV (39%) on average. Most of the references rest on desorption peaks with an assumed prefactor, and are uncertain by about 15%. The largest misses, on diamond, are each for one mechanism. ", "In 94 random steps of this kind, a second search with two to four times the tries found a path more than 0.1 eV lower, or one with no barrier, in 6, where barriers averaged 1.0 eV. Six slower ones hadn't ended, and neither search can find a mechanism that wasn't among its routes.", "On our structures, mostly of non-metals, VASP's single points repeated 133 of r²SCAN+rVV10's barriers to 0.008 eV on average (1% of their mean size), and 159 reaction energies to 0.012 eV (1%). A finer k-mesh moved such values by under 0.01 eV on average (under 1%), and by 0.17 eV at most.", "Energies are electronic ones, extrapolated to no smearing, with no zero-point, thermal or entropy terms and no spin–orbit coupling. They hold for this slab and coverage, and the slab's size wasn't varied for this case."], "reacting_bonds": {"site_and_mechanism": "the two groups join and leave", "bonds_to_form": ["Cl84–H83"], "bonds_to_break": ["Sn4–H83"], "pairs_that_the_search_drew_together": ["Ge8–H83"], "bonds_free_to_break_or_stay": ["Ge8–Cl84"]}, "outcome": "One saddle was found on the path.", "values": [{"quantity": "barrier", "definition": "The energy of the saddle less that of the surface before the step.", "eV": {"r²SCAN+rVV10": 1.75, "CCSD(T) on a cluster": 2.0, "HSE06-D3(BJ)": 1.85, "rev-vdW-DF2": 1.51, "RPBE": 1.54, "ωB97M-V on a cluster": 2.09, "r²SCAN+rVV10 on a finer k-mesh": 1.74, "r²SCAN+rVV10 in VASP": 1.74}, "agreement": "The slab's 3 methods with dispersion span 0.34 eV, or 19% of r²SCAN+rVV10's value.", "zero_point_term_to_add_eV": {"r²SCAN+rVV10": -0.08}}, {"quantity": "reverse barrier", "definition": "The energy of the saddle less that of the path's end.", "eV": {"r²SCAN+rVV10": 0.32, "CCSD(T) on a cluster": 0.59, "HSE06-D3(BJ)": 0.46, "rev-vdW-DF2": 0.43, "RPBE": 0.53, "ωB97M-V on a cluster": 0.59, "r²SCAN+rVV10 on a finer k-mesh": 0.31, "r²SCAN+rVV10 in VASP": 0.33}, "agreement": "The slab's 3 methods with dispersion span 0.14 eV, or 44% of r²SCAN+rVV10's value.", "zero_point_term_to_add_eV": {"r²SCAN+rVV10": -0.08}}, {"quantity": "reaction energy", "definition": "The energy of the products apart less that of the surface before the step. It's negative where the step releases energy. The surface after is the lowest of 3 relaxed forms.", "eV": {"r²SCAN+rVV10": 1.67, "CCSD(T) on a cluster": 1.65, "HSE06-D3(BJ)": 1.69, "rev-vdW-DF2": 1.26, "RPBE": 0.86, "ωB97M-V on a cluster": 1.81, "r²SCAN+rVV10 on a finer k-mesh": 1.67, "r²SCAN+rVV10 in VASP": 1.64}, "agreement": "The slab's 3 methods with dispersion agree on the sign, and span 0.43 eV, or 26% of r²SCAN+rVV10's value. RPBE, without dispersion, has the same sign as r²SCAN+rVV10.", "zero_point_term_to_add_eV": {"r²SCAN+rVV10": -0.04}}, {"quantity": "reaction energy before anything leaves", "definition": "The energy of the path's end less that of the surface before the step.", "eV": {"r²SCAN+rVV10": 1.43, "CCSD(T) on a cluster": 1.41, "HSE06-D3(BJ)": 1.4, "rev-vdW-DF2": 1.08, "RPBE": 1.01, "ωB97M-V on a cluster": 1.5, "r²SCAN+rVV10 on a finer k-mesh": 1.43, "r²SCAN+rVV10 in VASP": 1.41}, "agreement": "The slab's 3 methods with dispersion agree on the sign, and span 0.35 eV, or 24% of r²SCAN+rVV10's value. RPBE, without dispersion, has the same sign as r²SCAN+rVV10.", "zero_point_term_to_add_eV": {"r²SCAN+rVV10": -0.01}}, {"quantity": "desorption energy of what leaves", "definition": "The energy of the products apart less that of the path's end. It includes the surface's relaxation afterwards, and no barrier to it was searched for.", "eV": {"r²SCAN+rVV10": 0.24, "CCSD(T) on a cluster": 0.24, "HSE06-D3(BJ)": 0.3, "rev-vdW-DF2": 0.18, "RPBE": -0.14, "ωB97M-V on a cluster": 0.3, "r²SCAN+rVV10 on a finer k-mesh": 0.24, "r²SCAN+rVV10 in VASP": 0.24}, "agreement": "The slab's 3 methods with dispersion agree on the sign, and span 0.12 eV, or 50% of r²SCAN+rVV10's value. RPBE, without dispersion, has the opposite sign to r²SCAN+rVV10.", "zero_point_term_to_add_eV": {"r²SCAN+rVV10": -0.03}}], "rate_constants": {"about": "log₁₀ of rates in s⁻¹ over one saddle at one site, by harmonic transition-state theory. Each takes its method's energies, and r²SCAN+rVV10's quantum vibrations of the atoms that the zero-point terms cover, with those under 50 cm⁻¹ raised to that. The spread is that of the methods with dispersion. It isn't the whole error, since tunnelling, other paths, anharmonic motion and the other atoms' entropy are left out. None is given where a barrier is too low for the theory, or from a molecule that the method binds by under 3kT. They haven't been checked against measurements, and aren't rates of growth or etching.", "tables": [{"of": "From the surface before the step over the saddle.", "rates": [{"celsius": 300, "log10_per_second": {"r²SCAN+rVV10": -1.6, "CCSD(T) on a cluster": -3.8, "HSE06-D3(BJ)": -2.5, "rev-vdW-DF2": 0.5, "RPBE": 0.2, "ωB97M-V on a cluster": -4.6}, "spread_in_decades": 5.1}, {"celsius": 400, "log10_per_second": {"r²SCAN+rVV10": 0.6, "CCSD(T) on a cluster": -1.3, "HSE06-D3(BJ)": -0.2, "rev-vdW-DF2": 2.4, "RPBE": 2.2, "ωB97M-V on a cluster": -2.0}, "spread_in_decades": 4.4}, {"celsius": 500, "log10_per_second": {"r²SCAN+rVV10": 2.3, "CCSD(T) on a cluster": 0.6, "HSE06-D3(BJ)": 1.6, "rev-vdW-DF2": 3.8, "RPBE": 3.6, "ωB97M-V on a cluster": 0.0}, "spread_in_decades": 3.8}]}, {"of": "Backwards from the path's end over the saddle. The molecule can desorb instead, so this doesn't rank gases by how readily they react.", "rates": [{"celsius": 300, "log10_per_second": {"r²SCAN+rVV10": 9.1, "CCSD(T) on a cluster": 6.7, "HSE06-D3(BJ)": 7.9, "rev-vdW-DF2": 8.1, "RPBE": null, "ωB97M-V on a cluster": 6.7}, "spread_in_decades": 2.4}, {"celsius": 400, "log10_per_second": {"r²SCAN+rVV10": 9.4, "CCSD(T) on a cluster": 7.4, "HSE06-D3(BJ)": 8.3, "rev-vdW-DF2": null, "RPBE": null, "ωB97M-V on a cluster": 7.4}}, {"celsius": 500, "log10_per_second": {"r²SCAN+rVV10": 9.6, "CCSD(T) on a cluster": 7.9, "HSE06-D3(BJ)": 8.7, "rev-vdW-DF2": null, "RPBE": null, "ωB97M-V on a cluster": 7.9}}]}]}, "states": {"about": "All of these are r²SCAN+rVV10's, unless a key names another method. An atom's number is its place in the cell, and a bonded neighbour is any atom within about 1.3 times the sum of the covalent radii, which at a saddle can be a mere contact. Energies count from the surface before the step, with any arriving gas far away. An imaginary wavenumber is from DFT's curvature along a direction that the optimiser's model gave, so its size is a lower limit. Stiff vibrations are the harmonic ones above 1300 cm⁻¹, of the atoms around the reacting bonds alone. Bader's charges are left out where their basins were doubtful, and on a slab with covalent bonds between like atoms, where their signs can mislead. Löwdin's are on another scale, and are too positive by the electrons that their orbitals miss, as their mean shows. A slab's gap and edges are those of the whole thin slab at its k-points, surface states and underside included, so they aren't the material's own. Those points omit Γ, so they can overstate even the slab's gap, and serve only to compare states. Where a molecule has no bound empty level, its LUMO is a state of its box. The dipole is the whole cell's, and is positive where its positive end is on top.", "in_order": [{"state": "the surface before the step", "is": "a minimum", "energy_eV": 0.0, "lengths_Å": {"Cl84–H83": 4.34, "Sn4–H83": 1.72, "Ge8–H83": 3.6, "Ge8–Cl84": 2.21}, "stiff_vibrations_per_cm": [1859, 2050, 2053], "bonded_neighbours_Å": {"Sn4": "H83 1.72, Ge7 2.58, Ge8 2.59, Ge16 2.62", "Ge8": "Cl84 2.21, Ge5 2.42, Ge20 2.44, Sn4 2.59", "H83": "Sn4 1.72", "Cl84": "Ge8 2.21"}, "loewdin_charges_e": {"Sn4": 0.34, "Ge8": 0.24, "H83": -0.07, "Cl84": -0.28, "mean of all atoms": 0.03}, "gap_eV": {"r²SCAN+rVV10": 2.1, "HSE06-D3(BJ)": 2.47}, "band_edges_from_the_vacuum_eV": {"r²SCAN+rVV10": {"highest_filled": -5.19, "lowest_empty": -3.08}, "HSE06-D3(BJ)": {"highest_filled": -5.36, "lowest_empty": -2.89}}, "dipole_e_Å": -0.17}, {"state": "the path's start", "is": "a minimum", "energy_eV": 0.0, "lengths_Å": {"Cl84–H83": 4.34, "Sn4–H83": 1.72, "Ge8–H83": 3.6, "Ge8–Cl84": 2.21}}, {"state": "the saddle", "is": "a saddle", "energy_eV": 1.75, "lengths_Å": {"Cl84–H83": 1.57, "Sn4–H83": 2.06, "Ge8–H83": 2.52, "Ge8–Cl84": 2.49}, "angles_deg": {"Sn4–H83–Cl84": 136, "Ge8–Cl84–H83": 73}, "imaginary_wavenumber_per_cm": 729, "stiff_vibrations_per_cm": [2027, 2046], "bonded_neighbours_Å": {"Sn4": "H83 2.06, Ge8 2.62, Ge7 2.63, Ge16 2.67", "Ge8": "Ge5 2.42, Ge20 2.42, Cl84 2.49, Sn4 2.62", "H83": "Cl84 1.57, Sn4 2.06", "Cl84": "H83 1.57, Ge8 2.49"}, "loewdin_charges_e": {"Sn4": 0.08, "Ge8": 0.19, "H83": 0.13, "Cl84": -0.15, "mean of all atoms": 0.03}, "gap_eV": {"r²SCAN+rVV10": 1.69, "HSE06-D3(BJ)": 2.08}, "dipole_e_Å": -0.08}, {"state": "the path's end", "is": "a minimum", "energy_eV": 1.43, "lengths_Å": {"Cl84–H83": 1.29, "Sn4–H83": 3.53, "Ge8–H83": 3.22, "Ge8–Cl84": 3.11}, "stiff_vibrations_per_cm": [2005, 2033, 2897], "bonded_neighbours_Å": {"Sn4": "Ge8 2.63, Ge7 2.67, Ge16 2.76", "Ge8": "Ge5 2.42, Ge20 2.43, Sn4 2.63", "H83": "Cl84 1.29", "Cl84": "H83 1.29"}, "loewdin_charges_e": {"Sn4": 0.06, "Ge8": 0.12, "H83": 0.28, "Cl84": -0.11, "mean of all atoms": 0.03}, "gap_eV": {"r²SCAN+rVV10": 1.19, "HSE06-D3(BJ)": 1.54}, "dipole_e_Å": 0.12}, {"state": "the surface after the step", "is": "a minimum", "stiff_vibrations_per_cm": [2011, 2038], "bonded_neighbours_Å": {"Sn4": "Ge8 2.62, Ge7 2.68, Ge16 2.79", "Ge8": "Ge5 2.42, Ge20 2.43, Sn4 2.62"}, "loewdin_charges_e": {"Sn4": 0.12, "Ge8": 0.1, "mean of all atoms": 0.03}, "gap_eV": {"r²SCAN+rVV10": 1.0, "HSE06-D3(BJ)": 1.34}, "band_edges_from_the_vacuum_eV": {"r²SCAN+rVV10": {"highest_filled": -4.98, "lowest_empty": -3.98}, "HSE06-D3(BJ)": {"highest_filled": -5.12, "lowest_empty": -3.78}}, "dipole_e_Å": -0.03}, {"state": "the leaving gas", "is": "a molecule of HCl", "lengths_Å": {"Cl84–H83": 1.28}, "stiff_vibrations_per_cm": [2972], "bonded_neighbours_Å": {"H83": "Cl84 1.28", "Cl84": "H83 1.28"}, "loewdin_charges_e": {"H83": 0.28, "Cl84": -0.19, "mean of all atoms": 0.05}, "homo_lumo_gap_eV": {"r²SCAN+rVV10": 7.77, "HSE06-D3(BJ)": 8.29}}]}, "structures": {"about": "Positions in Å of the reacting groups and the atoms that hold them, with the vacuum along +z. The slab is periodic in its plane, so two bonded atoms may be printed a cell apart. The minima and saddles are r²SCAN+rVV10's.", "the path's start": "Sn4 1.95 4.20 15.39; Ge5 6.05 4.24 15.19; Ge7 -0.12 5.74 15.25; Ge8 4.09 5.66 15.18; Ge16 2.00 2.77 13.20; Ge20 4.02 7.11 13.22; H83 2.00 3.20 16.78; Cl84 4.21 6.93 16.98", "the saddle": "Sn4 1.95 4.00 15.65; Ge5 6.03 4.26 15.14; Ge7 -0.03 5.69 15.24; Ge8 3.97 5.50 14.91; Ge16 1.97 2.76 13.29; Ge20 4.02 7.19 13.18; H83 2.98 4.95 17.16; Cl84 3.83 6.26 17.28", "the path's end": "Sn4 1.88 3.89 15.89; Ge5 5.97 4.25 15.13; Ge7 -0.03 5.65 15.26; Ge8 3.83 5.35 14.91; Ge16 2.05 2.89 13.32; Ge20 3.98 7.09 13.21; H83 3.60 6.11 18.02; Cl84 4.36 7.00 17.49"}, "run_times": ["relaxations with the learned potential PET-MAD and D3(BJ) (84 atoms): 24 s on 8 vCPUs (AMD EPYC).", "search for the step's paths with the learned potential PET-MAD and D3(BJ) (84 atoms): 1,059 s on 16 vCPUs (AMD EPYC).", "r²SCAN+rVV10 relaxation in our DFT code, with the learned potential PET-MAD choosing the steps, 4 runs (82 to 84 atoms): 94 to 203 s each on 16 vCPUs (AMD EPYC, Intel Xeon).", "r²SCAN+rVV10 single point in our DFT code, with a search for lower electronic states, 8 runs (82 to 84 atoms): 98 to 573 s each on 16 vCPUs (AMD EPYC, Intel Xeon).", "r²SCAN+rVV10 search for saddles and their ends in our DFT code, with the learned potential PET-MAD choosing the steps (84 atoms): 1,446 s on 16 vCPUs (Intel Xeon).", "r²SCAN+rVV10 relaxation of a molecule in our DFT code, with the learned potential PET-MAD choosing the steps (2 atoms): 45 s on 8 vCPUs (Intel Xeon).", "r²SCAN+rVV10 single point of a molecule in our DFT code, with a search for lower electronic states, 2 runs (2 atoms): 41 to 46 s each on 8 vCPUs (Intel Xeon).", "rev-vdW-DF2 single point of a molecule in our DFT code, with a search for lower electronic states (2 atoms): 34 s on 8 vCPUs (Intel Xeon).", "RPBE single point of a molecule in our DFT code, with a search for lower electronic states (2 atoms): 21 s on 8 vCPUs (Intel Xeon).", "HSE06-D3(BJ) single point of a molecule in our DFT code, with a search for lower electronic states (2 atoms): 28 s on 8 vCPUs (Intel Xeon).", "rev-vdW-DF2 single point in our DFT code, with a search for lower electronic states (84 atoms): 169 s on 16 vCPUs (Intel Xeon).", "RPBE single point in our DFT code, with a search for lower electronic states (84 atoms): 155 s on 16 vCPUs (Intel Xeon).", "HSE06-D3(BJ) single point in our DFT code, with a search for lower electronic states (84 atoms): 31 s on one H100.", "r²SCAN+rVV10 single point in our DFT code, with a search for lower electronic states (84 atoms): 218 s on 32 vCPUs (Intel Xeon).", "rev-vdW-DF2 single points on 3 structures in our DFT code, with a search for lower electronic states (84 atoms): 250 s on 16 vCPUs (AMD EPYC).", "RPBE single points on 3 structures in our DFT code, with a search for lower electronic states (84 atoms): 205 s on 16 vCPUs (AMD EPYC).", "HSE06-D3(BJ) single points on 3 structures in our DFT code, with a search for lower electronic states (84 atoms): 65 s on one H100.", "r²SCAN+rVV10 single points on 3 structures in our DFT code, with a search for lower electronic states (84 atoms): 907 s on 32 vCPUs (AMD EPYC).", "r²SCAN+rVV10 force constants by finite differences in our DFT code, 4 runs (82 to 84 atoms): 708 to 1,620 s each on 16 vCPUs (AMD EPYC, AMD EPYC 9755, Intel Xeon).", "r²SCAN+rVV10 force constants by finite differences in our DFT code (2 atoms): 69 s on 8 vCPUs (Intel Xeon).", "single points of a molecule or a capped cluster in HSE06-D3(BJ), ωB97M-V, r²SCAN+rVV10, in a triple-zeta basis, in our DFT code, 5 runs (2 to 20 atoms): 5 to 52 s each on 8 vCPUs (Intel Xeon).", "CCSD(T) of a molecule or a capped cluster in a triple-zeta basis, with MP2 in a quadruple-zeta one, in our DFT code, 4 runs (18 to 20 atoms): 85 to 141 s each on 32 vCPUs (AMD EPYC, Intel Xeon).", "CCSD(T) of a molecule or a capped cluster in a triple-zeta basis, with MP2 in a quadruple-zeta one, in our DFT code (2 atoms): 5 s on 8 vCPUs (Intel Xeon)."]}